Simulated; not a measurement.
{"formula": "ScB2", "space_group": "P6/mmm", "property": "the elastic constants, and the bulk, shear and Young's moduli, in a hybrid", "method": {"name": "small strains in a hybrid, starting from the crystal as relaxed in r²SCANh", "program": "dft", "run_in": "r²SCANh", "as_run": ["The DFT code strained the relaxed crystal in r²SCANh. Its stresses are corrected for a coarse k-mesh by runs of r²SCAN. r²SCAN has next to no gap there, so that correction is rough. With unscreened exchange a metal's shear constants may be further off."], "in_general": "The crystal is strained slightly along each independent direction, in the hybrid that relaxed it and its own magnetic order. Each cell's atoms are relaxed on a coarse k-mesh, and r²SCAN's change of stress on a fine one corrects for that, except in a magnetic or correlated insulator, or where a strain nearly closes r²SCAN's gap. The moduli are Hill's means at 0 K. The DFT code relaxes the crystal and each strained cell's atoms, and gives the stresses. Our own scripts combine them and fit the constants."}, "caution": "Some of these results are doubtful; see the notes after them.", "structure": {"cell": {"a": 3.139, "c": 3.522}, "sites": [["Sc", "1a", 0, 0, 0], ["B", "2d", "1/3", "2/3", 0.5]], "relaxed_in": "r²SCANh", "starting_structure": "a measured one from the Crystallography Open Database"}, "values": {"bulk_modulus_in_GPa": 200, "shear_modulus_in_GPa": 210, "Young's_modulus_in_GPa": 466}, "notes_on_the_results": {"notes": ["The DFT code strained the relaxed crystal in r²SCANh. Its stresses are corrected for a coarse k-mesh by runs of r²SCAN. r²SCAN has next to no gap there, so that correction is rough. With unscreened exchange a metal's shear constants may be further off.", "Elastic constants in GPa (atoms relaxed under strains of about 2%, x along a and y in the plane of a and b): C₁₁ = 526, C₁₂ = 48.1, C₁₃ = 61.8, C₃₃ = 410, C₄₄ = 193.", "A polycrystal, by Hill's mean: bulk modulus 200 GPa, shear modulus 210 GPa, Young's modulus 466 GPa, Poisson's ratio 0.11.", "With 1,210 k-points on the coarse mesh in place of 900, the bulk and shear moduli are 200 and 210 GPa, and single strains' stiffnesses move by up to 1%.", "Held at the hybrid's lattice and not its own, and with its atoms relaxed, r²SCAN gives a bulk modulus of 199 GPa and a shear modulus of 206 GPa."], "on_the_method": {"caveats": ["With 1,210 k-points on the coarse mesh in place of 900, the bulk and shear moduli are 200 and 210 GPa, and single strains' stiffnesses move by up to 1%."]}}, "run_times": {"this_calculation": ["r²SCAN relaxation in a fixed cell for the elastic constants, 5 runs (3 atoms, 11,109 k-points): from 4 s (1 step) to 24 s (3 steps) on 16 vCPUs, summing to 57 s.", "r²SCANh relaxation in a fixed cell for the elastic constants, 4 runs (3 atoms, 900 k-points): from 29 s (1 step) to 3.3 min (3 steps) on 16 vCPUs (AMD EPYC), summing to 5.5 min.", "r²SCAN single point for the elastic constants, 10 runs (3 atoms): from 2 s (900 k-points) to 7 s (11,109 k-points) on 4 vCPUs, summing to 35 s.", "r²SCAN single point for the elastic constants, 2 runs (3 atoms, 11,109 k-points): 7 to 8 s each on 16 vCPUs.", "r²SCANh single point for the elastic constants, 4 runs (3 atoms, 1,210 k-points): 27 to 47 s each on 16 vCPUs, summing to 2.5 min.", "Together these used 2.5 vCPU-hours."]}}